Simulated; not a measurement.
{"formula": "LiInP2O7", "space_group": "P2_1", "property": "infrared spectrum", "method": {"name": "r²SCAN, from the harmonic vibrations at Γ and the Born charges", "program": "dft", "known_error": "In our tests of r²SCAN on 200 measured infrared and Raman lines of 41 crystals, half of the frequencies were within 1.6% and nine in ten within 7%, soft ones worst, but no intensity was compared with a measurement."}, "notes": ["By symmetry, the optical modes are 32A + 31B, seen in both Raman and infrared spectra.", "Only a few kinds of bond are examined in naming a mode's motion, so it may also stretch others.", "The lines are at their harmonic, transverse frequencies. Stability away from Γ wasn't calculated. Intensities are areas, averaged over directions and for a mole of the formula as it's written. A relative one has the largest as 100. Brackets give the direction of the field that is absorbed. Only the main shares of the kinetic energy are given.", "The remaining notes are on the crystal's structure and ground state.", "The gap in r²SCAN is typically 20 to 30% too narrow, by our tests."], "caution": "Some of these results are doubtful; see the notes after them.", "values": {"infrared_active_lines": 63, "strongest_line_cm-1": 1127, "its_intensity_km_per_mol": 1316, "total_intensity_km_per_mol": 7695, "highest_polar_longitudinal_frequency_cm-1": 1247, "lines": [{"frequency_cm-1": 87, "symmetry": "A (∥ b)", "relative_intensity": 0, "raman_active": true, "kinetic_energy": "O 50%, In 24%, P 23%"}, {"frequency_cm-1": 104, "symmetry": "B (⊥ b)", "relative_intensity": 0, "raman_active": true, "kinetic_energy": "O 85%", "motion": "bends P₂O₇ groups"}, {"frequency_cm-1": 113, "symmetry": "A (∥ b)", "relative_intensity": 0, "raman_active": true, "kinetic_energy": "O 61%, P 17%, In 16%"}, {"frequency_cm-1": 122, "symmetry": "A (∥ b)", "relative_intensity": 0, "raman_active": true, "kinetic_energy": "O 53%, In 37%"}, {"frequency_cm-1": 129, "symmetry": "B (⊥ b)", "relative_intensity": 2, "raman_active": true, "kinetic_energy": "O 60%, In 27%"}, {"frequency_cm-1": 144, "symmetry": "B (⊥ b)", "relative_intensity": 1, "raman_active": true, "kinetic_energy": "O 52%, In 28%, P 16%"}, {"frequency_cm-1": 145, "symmetry": "A (∥ b)", "relative_intensity": 0, "raman_active": true, "kinetic_energy": "In 52%, O 38%"}, {"frequency_cm-1": 159, "symmetry": "A (∥ b)", "relative_intensity": 3, "raman_active": true, "kinetic_energy": "O 58%, In 25%"}, {"frequency_cm-1": 161, "symmetry": "A (∥ b)", "relative_intensity": 1, "raman_active": true, "kinetic_energy": "O 64%, In 32%"}, {"frequency_cm-1": 162, "symmetry": "B (⊥ b)", "relative_intensity": 2, "raman_active": true, "kinetic_energy": "O 60%, In 21%"}, {"frequency_cm-1": 164, "symmetry": "B (⊥ b)", "relative_intensity": 0, "raman_active": true, "kinetic_energy": "O 64%, P 17%, In 15%"}, {"frequency_cm-1": 175, "symmetry": "A (∥ b)", "relative_intensity": 1, "raman_active": true, "kinetic_energy": "O 66%, P 22%"}, {"frequency_cm-1": 184, "symmetry": "B (⊥ b)", "relative_intensity": 4, "raman_active": true, "kinetic_energy": "O 51%, In 33%"}, {"frequency_cm-1": 207, "symmetry": "A (∥ b)", "relative_intensity": 0, "raman_active": true, "kinetic_energy": "O 81%"}, {"frequency_cm-1": 208, "symmetry": "B (⊥ b)", "relative_intensity": 4, "raman_active": true, "kinetic_energy": "O 63%, In 29%"}, {"frequency_cm-1": 248, "symmetry": "A (∥ b)", "relative_intensity": 0, "raman_active": true, "kinetic_energy": "O 75%, P 16%"}, {"frequency_cm-1": 255, "symmetry": "A (∥ b)", "relative_intensity": 0, "raman_active": true, "kinetic_energy": "O 60%, Li 21%, P 16%"}, {"frequency_cm-1": 259, "symmetry": "B (⊥ b)", "relative_intensity": 2, "raman_active": true, "kinetic_energy": "O 65%, In 19%"}, {"frequency_cm-1": 284, "symmetry": "B (⊥ b)", "relative_intensity": 12, "raman_active": true, "kinetic_energy": "Li 46%, O 41%"}, {"frequency_cm-1": 301, "symmetry": "A (∥ b)", "relative_intensity": 5, "raman_active": true, "kinetic_energy": "Li 55%, O 32%"}, {"frequency_cm-1": 310, "symmetry": "B (⊥ b)", "relative_intensity": 5, "raman_active": true, "kinetic_energy": "O 51%, Li 38%"}, {"frequency_cm-1": 314, "symmetry": "A (∥ b)", "relative_intensity": 2, "raman_active": true, "kinetic_energy": "O 76%", "motion": "bends P₂O₇ groups"}, {"frequency_cm-1": 323, "symmetry": "A (∥ b)", "relative_intensity": 0, "raman_active": true, "kinetic_energy": "Li 81%, O 17%"}, {"frequency_cm-1": 325, "symmetry": "B (⊥ b)", "relative_intensity": 17, "raman_active": true, "kinetic_energy": "O 66%"}, {"frequency_cm-1": 344, "symmetry": "B (⊥ b)", "relative_intensity": 16, "raman_active": true, "kinetic_energy": "Li 66%, O 27%"}, {"frequency_cm-1": 363, "symmetry": "A (∥ b)", "relative_intensity": 8, "raman_active": true, "kinetic_energy": "O 78%", "motion": "bends P₂O₇ groups"}, {"frequency_cm-1": 367, "symmetry": "B (⊥ b)", "relative_intensity": 2, "raman_active": true, "kinetic_energy": "O 81%", "motion": "bends P₂O₇ groups"}, {"frequency_cm-1": 377, "symmetry": "A (∥ b)", "relative_intensity": 0, "raman_active": true, "kinetic_energy": "O 84%", "motion": "bends P₂O₇ groups"}, {"frequency_cm-1": 383, "symmetry": "B (⊥ b)", "relative_intensity": 0, "raman_active": true, "kinetic_energy": "O 85%", "motion": "bends P₂O₇ groups"}, {"frequency_cm-1": 400, "symmetry": "B (⊥ b)", "relative_intensity": 0, "raman_active": true, "kinetic_energy": "O 88%", "motion": "bends P₂O₇ groups"}, {"frequency_cm-1": 419, "symmetry": "B (⊥ b)", "relative_intensity": 4, "raman_active": true, "kinetic_energy": "O 70%, Li 25%", "motion": "bends P₂O₇ groups"}, {"frequency_cm-1": 419, "symmetry": "A (∥ b)", "relative_intensity": 1, "raman_active": true, "kinetic_energy": "O 88%", "motion": "bends P₂O₇ groups"}, {"frequency_cm-1": 434, "symmetry": "A (∥ b)", "relative_intensity": 2, "raman_active": true, "kinetic_energy": "O 86%", "motion": "bends P₂O₇ groups"}, {"frequency_cm-1": 450, "symmetry": "A (∥ b)", "relative_intensity": 11, "raman_active": true, "kinetic_energy": "Li 68%, O 28%"}, {"frequency_cm-1": 455, "symmetry": "B (⊥ b)", "relative_intensity": 0, "raman_active": true, "kinetic_energy": "Li 49%, O 41%"}, {"frequency_cm-1": 505, "symmetry": "B (⊥ b)", "relative_intensity": 0, "raman_active": true, "kinetic_energy": "O 76%, P 23%", "motion": "bends P₂O₇ groups"}, {"frequency_cm-1": 510, "symmetry": "A (∥ b)", "relative_intensity": 3, "raman_active": true, "kinetic_energy": "O 76%, P 17%", "motion": "bends P₂O₇ groups"}, {"frequency_cm-1": 523, "symmetry": "B (⊥ b)", "relative_intensity": 3, "raman_active": true, "kinetic_energy": "O 78%, P 19%", "motion": "bends P₂O₇ groups"}, {"frequency_cm-1": 530, "symmetry": "A (∥ b)", "relative_intensity": 0, "raman_active": true, "kinetic_energy": "O 70%, P 24%", "motion": "bends P₂O₇ groups"}, {"frequency_cm-1": 538, "symmetry": "B (⊥ b)", "relative_intensity": 21, "raman_active": true, "kinetic_energy": "O 68%, P 26%", "motion": "bends P₂O₇ groups"}, {"frequency_cm-1": 540, "symmetry": "A (∥ b)", "relative_intensity": 0, "raman_active": true, "kinetic_energy": "O 71%, P 22%", "motion": "bends P₂O₇ groups"}, {"frequency_cm-1": 548, "symmetry": "A (∥ b)", "relative_intensity": 0, "raman_active": true, "kinetic_energy": "O 69%, P 28%", "motion": "bends P₂O₇ groups"}, {"frequency_cm-1": 557, "symmetry": "B (⊥ b)", "relative_intensity": 15, "raman_active": true, "kinetic_energy": "O 68%, P 27%", "motion": "bends P₂O₇ groups"}, {"frequency_cm-1": 572, "symmetry": "A (∥ b)", "relative_intensity": 7, "raman_active": true, "kinetic_energy": "O 68%, P 29%", "motion": "bends P₂O₇ groups"}, {"frequency_cm-1": 592, "symmetry": "B (⊥ b)", "relative_intensity": 19, "raman_active": true, "kinetic_energy": "O 69%, P 26%", "motion": "bends P₂O₇ groups"}, {"frequency_cm-1": 604, "symmetry": "A (∥ b)", "relative_intensity": 3, "raman_active": true, "kinetic_energy": "O 72%, P 25%", "motion": "bends P₂O₇ groups"}, {"frequency_cm-1": 623, "symmetry": "B (⊥ b)", "relative_intensity": 0, "raman_active": true, "kinetic_energy": "O 73%, P 20%", "motion": "bends P₂O₇ groups"}, {"frequency_cm-1": 741, "symmetry": "A (∥ b)", "relative_intensity": 7, "raman_active": true, "kinetic_energy": "P 54%, O 46%", "motion": "stretches P–O symmetrically"}, {"frequency_cm-1": 758, "symmetry": "B (⊥ b)", "relative_intensity": 1, "raman_active": true, "kinetic_energy": "O 50%, P 49%", "motion": "stretches P–O symmetrically"}, {"frequency_cm-1": 926, "symmetry": "B (⊥ b)", "relative_intensity": 88, "raman_active": true, "kinetic_energy": "O 80%, P 20%", "motion": "stretches P–O"}, {"frequency_cm-1": 944, "symmetry": "A (∥ b)", "relative_intensity": 6, "raman_active": true, "kinetic_energy": "O 79%, P 21%", "motion": "stretches P–O"}, {"frequency_cm-1": 1018, "symmetry": "B (⊥ b)", "relative_intensity": 2, "raman_active": true, "kinetic_energy": "O 97%", "motion": "stretches P–O"}, {"frequency_cm-1": 1024, "symmetry": "A (∥ b)", "relative_intensity": 0, "raman_active": true, "kinetic_energy": "O 98%", "motion": "stretches P–O"}, {"frequency_cm-1": 1065, "symmetry": "A (∥ b)", "relative_intensity": 36, "raman_active": true, "kinetic_energy": "O 57%, P 42%", "motion": "stretches P–O antisymmetrically"}, {"frequency_cm-1": 1071, "symmetry": "A (∥ b)", "relative_intensity": 2, "raman_active": true, "kinetic_energy": "O 73%, P 27%", "motion": "stretches P–O"}, {"frequency_cm-1": 1072, "symmetry": "B (⊥ b)", "relative_intensity": 5, "raman_active": true, "kinetic_energy": "O 82%, P 18%", "motion": "stretches P–O symmetrically"}, {"frequency_cm-1": 1088, "symmetry": "B (⊥ b)", "relative_intensity": 35, "raman_active": true, "kinetic_energy": "O 58%, P 42%", "motion": "stretches P–O antisymmetrically"}, {"frequency_cm-1": 1089, "symmetry": "A (∥ b)", "relative_intensity": 20, "raman_active": true, "kinetic_energy": "O 65%, P 35%", "motion": "stretches P–O"}, {"frequency_cm-1": 1102, "symmetry": "A (∥ b)", "relative_intensity": 49, "raman_active": true, "kinetic_energy": "O 63%, P 37%", "motion": "stretches P–O antisymmetrically"}, {"frequency_cm-1": 1121, "symmetry": "B (⊥ b)", "relative_intensity": 32, "raman_active": true, "kinetic_energy": "O 58%, P 42%", "motion": "stretches P–O antisymmetrically"}, {"frequency_cm-1": 1127, "symmetry": "B (⊥ b)", "relative_intensity": 100, "raman_active": true, "kinetic_energy": "O 59%, P 41%", "motion": "stretches P–O antisymmetrically"}, {"frequency_cm-1": 1133, "symmetry": "A (∥ b)", "relative_intensity": 14, "raman_active": true, "kinetic_energy": "O 59%, P 41%", "motion": "stretches P–O antisymmetrically"}, {"frequency_cm-1": 1206, "symmetry": "B (⊥ b)", "relative_intensity": 7, "raman_active": true, "kinetic_energy": "O 59%, P 41%", "motion": "stretches P–O antisymmetrically"}]}, "structure": {"cell": {"a": 4.915, "b": 8.461, "c": 7.098, "beta": 109.65}, "sites": [["Li", "2a", 0.1883, 0, 0.1676], ["In", "2a", 0.2165, 0.3579, 0.2326], ["P", "2a", 0.2012, 0.0706, 0.5776], ["P", "2a", 0.4039, 0.6771, 0.0314], ["O", "2a", 0.0682, 0.5444, 0.3697], ["O", "2a", 0.1377, 0.1524, 0.3766], ["O", "2a", 0.2101, 0.8226, 0.9934], ["O", "2a", 0.2336, 0.5234, 0.0047], ["O", "2a", 0.3658, 0.9183, 0.5802], ["O", "2a", 0.3915, 0.1751, 0.0885], ["O", "2a", 0.4051, 0.1939, 0.7365]], "relaxed_in": "r²SCAN", "starting_structure": "a calculated one from the Materials Project"}, "ground_state": {"method": "r²SCAN", "program": "dft", "energy_above_hull_meV_per_atom": 0, "magnetic_order": "none"}, "notes_on_the_results": {"notes": ["The second strongest line, at 926 cm⁻¹, is 88% as strong as the strongest, so a small error could make them change places.", "The Born charges, as means over directions and each element's atoms, are 1.11 for Li, 3.43 for In, 3.58 for P and −1.67 for O. A line's dipole needn't follow from the mean Born charges, since their principal values run from −3.17 to −0.96 for O."]}, "run_times": {"this_property": ["r²SCAN DFPT Γ-point phonons, permittivity and Born charges with their ground state (22 atoms, 40 k-points, further k-points of its own for the field's response): 58 s on 16 vCPUs (AMD EPYC)."]}}